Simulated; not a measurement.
{"formula": "YRu2RhB2", "space_group": "Cmmm", "property": "relaxed structure and formation energy", "method": {"name": "r²SCAN", "program": "dft", "known_error": "On alloys and other crystals with few anions or none in our tests, it missed measured formation enthalpies by 0.05 eV per atom and volumes by 1.5% on average. Its competing phases and elements may have used any of our builds. Put on one zero, their energies agreed within 0.13 meV per atom in nine of ten, but about one magnetic run in fifty ended in another state."}, "notes": ["A learned potential took the relaxation's first steps, and DFT finished it. No distortion of lower symmetry was looked for, except any that an order of spins or orbitals brings, so the crystal may be unstable against one.", "The hull is built from a list of measured and predicted phases of these elements, in the same method. Most of those were relaxed by a learned potential and then loosely by DFT, which in a few left the potential's cell as it was.", "In our tests the cohesive energies of 22 transition metals missed by 0.4 eV per atom on average, and a compound carries its elements' errors in proportion.", "The states at the Fermi level are averaged over about 0.1 eV.", "The formation energy is relative to hcp Y (ferromagnetic in r²SCAN, unlike the real metal; the moments lower that metal by about 40 meV per Y atom), hcp Ru, fcc Rh and α-rhombohedral B.", "Our list of phases has no other structure of this formula, so none was compared."], "values": {"formation_energy_eV_per_atom": -0.616, "energy_above_hull_meV_per_atom": 4, "cohesive_energy_eV_per_atom": 6.37, "band_gap_eV": 0.0, "states_at_fermi_level_per_eV_per_atom": 0.52, "unenhanced_sommerfeld_coefficient_mJ_per_K2_per_mol_of_atoms": 1.22, "density_g_per_cm3": 8.81, "volume_Å3_per_atom": 13.06, "magnetic_order": "none", "dimensions_of_bonding": 3, "is_polar": false, "nearest_neighbours_Å": {"Ru–B": 2.17, "Rh–B": 2.22, "Y–Y": 3.01}, "neighbours": {"Y": "2 Y at 3.01 Å, 6 B (2 at 3.07 and 4 at 3.21 Å), 8 Ru at 3.11 Å and 4 Rh at 3.15 Å", "Ru": "4 B at 2.17 Å, 2 Rh at 2.73 Å, 4 Ru (2 at 2.77 and 2 at 3.01 Å) and 4 Y at 3.11 Å", "Rh": "4 B at 2.22 Å, 4 Ru at 2.73 Å, 2 Rh at 3.01 Å and 4 Y at 3.15 Å", "B": "4 Ru at 2.17 Å, 2 Rh at 2.22 Å and 3 Y (1 at 3.07 and 2 at 3.21 Å)"}, "lowest_mixture_of_other_formulas": [{"formula": "YRu2B2", "space_group": "Fddd", "share_of_atoms": 0.417, "formation_energy_eV_per_atom": -0.617, "structure_is_by_analogy": true}, {"formula": "YRh3B", "space_group": "Pm-3m", "share_of_atoms": 0.278, "formation_energy_eV_per_atom": -0.828, "structure_is_from": "the Materials Project"}, {"formula": "YRu4B4", "space_group": "I4_1/acd", "share_of_atoms": 0.25, "formation_energy_eV_per_atom": -0.531, "structure_is_from": "the Materials Project"}, {"formula": "Ru", "share_of_atoms": 0.056}], "energy_above_that_mixture_meV_per_atom": 4}, "structure": {"cell": {"a": 5.544, "b": 9.396, "c": 3.009}, "sites": [["Y", "2a", 0, 0, 0], ["Ru", "4f", 0.25, 0.25, 0.5], ["Rh", "2c", 0.5, 0, 0.5], ["B", "4i", 0, 0.3266, 0]], "relaxed_in": "r²SCAN", "before_relaxation": {"source": "a calculated one, made by putting other elements into a structure from the Materials Project or the Crystallography Open Database and relaxing it with the learned potential PET-OMat", "space_group": "Cmmm", "cell": {"a": 5.58, "b": 9.444, "c": 3.015}, "sites": [["Y", "2a", 0, 0, 0], ["Ru", "4f", 0.25, 0.25, 0.5], ["Rh", "2c", 0.5, 0, 0.5], ["B", "4i", 0, 0.3267, 0]]}}, "notes_on_the_results": {"notes": ["The relaxed crystal is itself among the listed phases, one built by analogy with a form of CeRu₂RhB₂.", "No lower state came from starting with parallel or opposed spins."]}, "run_times": {"relaxation_and_ground_state": ["r²SCAN single point, 12 runs: from 6 s (6 atoms, 384 k-points, light settings) to 22 s (12 atoms, 192 k-points, spin-polarised, light settings) on 4 vCPUs (AMD EPYC), summing to 2.5 min.", "r²SCAN relaxation (6 atoms, 480 k-points, 5 steps): 10 s on 4 vCPUs (AMD EPYC).", "r²SCAN relaxation (6 atoms, 1,152 k-points, 4 steps): 9 s on 16 vCPUs (AMD EPYC).", "r²SCAN single point with band energies (6 atoms, 540 k-points, bands at 431 k-points): 8 s on 16 vCPUs (AMD EPYC).", "Together these used 15 vCPU-minutes."]}}